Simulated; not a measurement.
{"series": "The ions of Cu(CO)X, in the gas", "what_changes": "the ligand X", "about": "These values are gathered from the members' own records, and the series may have further members that aren't given here. A pair of members is compared in the methods that have both. The methods disagree on it if two put it in opposite orders, each by more than any stated margin, and it's otherwise too close to tell if one is within that margin. Signs are counted likewise. A percentage is null where the mean size is within the margin. Agreement between methods doesn't show that they're right.", "quantities": [{"quantity": "the vertical ionisation energy, in eV", "methods_and_checks": ["Single points in PySCF, in a triple-zeta basis with diffuse functions (quadruple zeta for CCSD(T)), on ωB97X-D3(BJ) structures, with a shared spin–orbit shift and, unless the value is vertical, zero-point energy. A member may never have been made. The check that follows covers only the members that are marked as within it. On 24 measured vertical ionisation energies of transition metals' compounds (d⁰ and d¹⁰ halides and oxides, metallocenes and two carbonyls), ωB97M-V is off by a mean of 0.22 eV (2.3%), which passes the limit of 5% that was set beforehand, as do its trends."], "members": [{"member": "CuCp(CO) (X = Cp)", "ωB97M-V": 8.02, "PBE0-D3(BJ)": 8.02, "r²SCAN-D4": 8.05, "B2GP-PLYP-D3(BJ)": 8.17, "CCSD(T)": 8.12}, {"member": "CuCl(CO) (X = Cl)", "ωB97M-V": 10.12, "PBE0-D3(BJ)": 10.07, "r²SCAN-D4": 10.1, "B2GP-PLYP-D3(BJ)": 10.21, "CCSD(T)": 10.19}, {"member": "Cu(acac)(CO) (X = acac, acetylacetonato)", "note": "In r²SCAN-D4, Cu(acac)(CO)⁺ at the neutral's structure slid away from the electronic state that it started in.", "ωB97M-V": 8.27, "PBE0-D3(BJ)": 8.26, "r²SCAN-D4": 8.0, "B2GP-PLYP-D3(BJ)": 8.44}, {"member": "Cu(nacnac)(CO) (X = nacnac, N,N'-dimethyl-2,4-pentanediiminato)", "note": "In the reference determinant of B2GP-PLYP-D3(BJ), Cu(nacnac)(CO)⁺ at the neutral's structure is a mixture of spins (⟨S²⟩ is 0.94, against 0.75 for a pure doublet), which makes B2GP-PLYP-D3(BJ) less sure.", "ωB97M-V": 6.74, "PBE0-D3(BJ)": 6.72, "r²SCAN-D4": 6.76, "B2GP-PLYP-D3(BJ)": 7.0}], "agreement": {"margin": 0.05, "all methods": {"on_each_member's_sign": {"agree": 4, "disagree": 0}, "on_each_pair's_order": {"agree": 5, "disagree": 0, "too_close_to_tell": 1}}, "PBE0-D3(BJ) against ωB97M-V": {"on_each_member's_sign": {"agree": 4, "disagree": 0}, "on_each_pair's_order": {"agree": 6, "disagree": 0}, "mean_difference": -0.02, "mean_absolute_difference_as_percent_of_the_mean_size": 0.2, "mean_absolute_difference_in_changes_between_members_as_percent_of_their_mean_size": 1.5}, "r²SCAN-D4 against ωB97M-V": {"on_each_member's_sign": {"agree": 4, "disagree": 0}, "on_each_pair's_order": {"agree": 5, "disagree": 0, "too_close_to_tell": 1}, "mean_difference": -0.06, "mean_absolute_difference_as_percent_of_the_mean_size": 1.0, "mean_absolute_difference_in_changes_between_members_as_percent_of_their_mean_size": 9.0}, "B2GP-PLYP-D3(BJ) against ωB97M-V": {"on_each_member's_sign": {"agree": 4, "disagree": 0}, "on_each_pair's_order": {"agree": 6, "disagree": 0}, "mean_difference": 0.168, "mean_absolute_difference_as_percent_of_the_mean_size": 2.0, "mean_absolute_difference_in_changes_between_members_as_percent_of_their_mean_size": 5.1}, "CCSD(T) against ωB97M-V": {"on_each_member's_sign": {"agree": 2, "disagree": 0}, "on_each_pair's_order": {"agree": 1, "disagree": 0}, "mean_difference": 0.085, "mean_absolute_difference_as_percent_of_the_mean_size": 0.9, "mean_absolute_difference_in_changes_between_members_as_percent_of_their_mean_size": 1.4}}}, {"quantity": "the adiabatic ionisation energy, in eV", "methods_and_checks": ["Single points in PySCF, in a triple-zeta basis with diffuse functions (quadruple zeta for CCSD(T)), on ωB97X-D3(BJ) structures, with a shared spin–orbit shift and, unless the value is vertical, zero-point energy. A member may never have been made. Each ion has the lowest form that any start reached. Other isomers weren't searched for, and may lie lower. The check that follows covers only the members that are marked as within it. On 23 measured adiabatic ionisation energies of transition metals' compounds (small oxides, carbonyls, Cp compounds and three monofluorides), ωB97M-V is off by a mean of 0.22 eV (2.9%), which passes the limit of 5% that was set beforehand, as do its trends."], "members": [{"member": "CuCp(CO) (X = Cp)", "ωB97M-V": 7.78, "PBE0-D3(BJ)": 7.85, "r²SCAN-D4": 7.96, "B2GP-PLYP-D3(BJ)": 8.04, "CCSD(T)": 7.96}, {"member": "CuCl(CO) (X = Cl)", "ωB97M-V": 10.01, "PBE0-D3(BJ)": 9.97, "r²SCAN-D4": 10.06, "B2GP-PLYP-D3(BJ)": 10.18, "CCSD(T)": 10.24}, {"member": "Cu(acac)(CO) (X = acac, acetylacetonato)", "note": "In r²SCAN-D4 the adiabatic ionisation energy is above the vertical one, by up to 0.11 eV in electronic energy, which a method's own lowest structures and states couldn't give. These are single points on ωB97X-D3(BJ)'s, so at least one of the two values is poor there.", "ωB97M-V": 7.86, "PBE0-D3(BJ)": 7.91, "r²SCAN-D4": 8.05, "B2GP-PLYP-D3(BJ)": 8.07}, {"member": "Cu(nacnac)(CO) (X = nacnac, N,N'-dimethyl-2,4-pentanediiminato)", "note": "In the reference determinant of B2GP-PLYP-D3(BJ), Cu(nacnac)(CO)⁺ is a mixture of spins (⟨S²⟩ is 0.91, against 0.75 for a pure doublet), which makes B2GP-PLYP-D3(BJ) less sure.", "ωB97M-V": 6.59, "PBE0-D3(BJ)": 6.62, "r²SCAN-D4": 6.73, "B2GP-PLYP-D3(BJ)": 6.9}], "agreement": {"margin": 0.05, "all methods": {"on_each_member's_sign": {"agree": 4, "disagree": 0}, "on_each_pair's_order": {"agree": 5, "disagree": 0, "too_close_to_tell": 1}}, "PBE0-D3(BJ) against ωB97M-V": {"on_each_member's_sign": {"agree": 4, "disagree": 0}, "on_each_pair's_order": {"agree": 6, "disagree": 0}, "mean_difference": 0.0275, "mean_absolute_difference_as_percent_of_the_mean_size": 0.6, "mean_absolute_difference_in_changes_between_members_as_percent_of_their_mean_size": 3.4}, "r²SCAN-D4 against ωB97M-V": {"on_each_member's_sign": {"agree": 4, "disagree": 0}, "on_each_pair's_order": {"agree": 6, "disagree": 0}, "mean_difference": 0.14, "mean_absolute_difference_as_percent_of_the_mean_size": 1.7, "mean_absolute_difference_in_changes_between_members_as_percent_of_their_mean_size": 4.4}, "B2GP-PLYP-D3(BJ) against ωB97M-V": {"on_each_member's_sign": {"agree": 4, "disagree": 0}, "on_each_pair's_order": {"agree": 5, "disagree": 0, "too_close_to_tell": 1}, "mean_difference": 0.237, "mean_absolute_difference_as_percent_of_the_mean_size": 2.9, "mean_absolute_difference_in_changes_between_members_as_percent_of_their_mean_size": 4.5}, "CCSD(T) against ωB97M-V": {"on_each_member's_sign": {"agree": 2, "disagree": 0}, "on_each_pair's_order": {"agree": 1, "disagree": 0}, "mean_difference": 0.205, "mean_absolute_difference_as_percent_of_the_mean_size": 2.3, "mean_absolute_difference_in_changes_between_members_as_percent_of_their_mean_size": 2.2}}}, {"quantity": "the adiabatic electron affinity, in eV", "methods_and_checks": ["Single points in PySCF, in a triple-zeta basis with diffuse functions (quadruple zeta for CCSD(T)), on ωB97X-D3(BJ) structures, with a shared spin–orbit shift and, unless the value is vertical, zero-point energy. A member may never have been made. Each ion has the lowest form that any start reached. Other isomers weren't searched for, and may lie lower. The check that follows covers only the members that are marked as within it. On 36 measured adiabatic electron affinities of transition metals' compounds (mostly oxides and carbonyls, with only two halides), ωB97M-V is off by a mean of 0.20 eV (9.8%), which passes the limit of 12% that was set beforehand, as do its trends."], "members": [{"member": "CuCp(CO) (X = Cp)", "note": "In ωB97M-V the anion lies above the neutral and a free electron, so it's at best metastable.", "ωB97M-V": -0.15, "PBE0-D3(BJ)": -0.05, "r²SCAN-D4": -0.13, "B2GP-PLYP-D3(BJ)": -0.35, "CCSD(T)": -0.36}, {"member": "CuCl(CO) (X = Cl)", "ωB97M-V": 0.67, "PBE0-D3(BJ)": 0.79, "r²SCAN-D4": 0.77, "B2GP-PLYP-D3(BJ)": 0.54, "CCSD(T)": 0.56}, {"member": "Cu(acac)(CO) (X = acac, acetylacetonato)", "note": "In ωB97M-V the anion lies above the neutral and a free electron, so it's at best metastable.", "ωB97M-V": -0.04, "PBE0-D3(BJ)": 0.07, "r²SCAN-D4": 0.07, "B2GP-PLYP-D3(BJ)": -0.24}, {"member": "Cu(nacnac)(CO) (X = nacnac, N,N'-dimethyl-2,4-pentanediiminato)", "note": "In ωB97M-V the anion lies above the neutral and a free electron, so it's at best metastable. Cu(nacnac)(CO)⁻ holds its electron so weakly that more diffuse functions might bind it markedly more.", "ωB97M-V": -0.26, "PBE0-D3(BJ)": -0.18, "r²SCAN-D4": -0.12, "B2GP-PLYP-D3(BJ)": -0.5}], "agreement": {"margin": 0.05, "all methods": {"on_each_member's_sign": {"agree": 2, "disagree": 1, "too_close_to_tell": 1}, "on_each_pair's_order": {"agree": 5, "disagree": 0, "too_close_to_tell": 1}}, "PBE0-D3(BJ) against ωB97M-V": {"on_each_member's_sign": {"agree": 2, "disagree": 0, "too_close_to_tell": 2}, "on_each_pair's_order": {"agree": 6, "disagree": 0}, "mean_difference": 0.103, "mean_absolute_difference_as_percent_of_the_mean_size": 36.6, "mean_absolute_difference_in_changes_between_members_as_percent_of_their_mean_size": 4.5}, "r²SCAN-D4 against ωB97M-V": {"on_each_member's_sign": {"agree": 3, "disagree": 0, "too_close_to_tell": 1}, "on_each_pair's_order": {"agree": 5, "disagree": 0, "too_close_to_tell": 1}, "mean_difference": 0.0925, "mean_absolute_difference_as_percent_of_the_mean_size": 33.0, "mean_absolute_difference_in_changes_between_members_as_percent_of_their_mean_size": 12.8}, "B2GP-PLYP-D3(BJ) against ωB97M-V": {"on_each_member's_sign": {"agree": 3, "disagree": 0, "too_close_to_tell": 1}, "on_each_pair's_order": {"agree": 6, "disagree": 0}, "mean_difference": -0.193, "mean_absolute_difference_as_percent_of_the_mean_size": 68.8, "mean_absolute_difference_in_changes_between_members_as_percent_of_their_mean_size": 11.4}, "CCSD(T) against ωB97M-V": {"on_each_member's_sign": {"agree": 2, "disagree": 0}, "on_each_pair's_order": {"agree": 1, "disagree": 0}, "mean_difference": -0.16, "mean_absolute_difference_as_percent_of_the_mean_size": 39.0, "mean_absolute_difference_in_changes_between_members_as_percent_of_their_mean_size": 12.2}}}, {"quantity": "the peak of the total cross section for ionisation by electrons, in Å²", "methods_and_checks": ["The binary-encounter-Bethe (BEB) model, on PySCF's Hartree–Fock orbitals with its threshold moved to DFT's ionisation energy, or on G₀W₀'s levels from ωB97X-D3(BJ). Both have core potentials beyond Ne. On 1 measured peak cross section of a transition metal's compound, BEB on Hartree–Fock's levels is off by 0.30 Å² (2.0%), but that is too few to judge."], "members": [{"member": "CuCp(CO) (X = Cp)", "BEB on Hartree–Fock's levels": 15.4, "BEB on G₀W₀'s levels": 18.2}, {"member": "CuCl(CO) (X = Cl)", "BEB on Hartree–Fock's levels": 8.62, "BEB on G₀W₀'s levels": 9.46}, {"member": "Cu(acac)(CO) (X = acac, acetylacetonato)", "BEB on Hartree–Fock's levels": 18.3, "BEB on G₀W₀'s levels": 22.2}, {"member": "Cu(nacnac)(CO) (X = nacnac, N,N'-dimethyl-2,4-pentanediiminato)", "BEB on Hartree–Fock's levels": 25.6, "BEB on G₀W₀'s levels": 30.1}], "agreement": {"BEB on G₀W₀'s levels against BEB on Hartree–Fock's levels": {"on_each_member's_sign": {"agree": 4, "disagree": 0}, "on_each_pair's_order": {"agree": 6, "disagree": 0}, "mean_difference": 3.01, "mean_absolute_difference_as_percent_of_the_mean_size": 17.7, "mean_absolute_difference_in_changes_between_members_as_percent_of_their_mean_size": 22.4}}}, {"quantity": "the mean static electronic polarisability, in Å³", "methods_and_checks": ["ωB97M-V without its VV10 term, in PySCF, with all electrons in x2c-TZVPPall and diffuse functions. The polarisability is the electronic part alone, from the dipole in small static fields. The check that follows covers only the members that are marked as within it. On 16 measured polarisabilities (of hydrides, halides, three metallocenes and OsO4), ωB97M-V is off by a mean of 0.31 Å³ (3.6%), which passes the limit of 6% that was set beforehand, as do its trends."], "members": [{"member": "CuCp(CO) (X = Cp)", "ωB97M-V": 14.1}, {"member": "CuCl(CO) (X = Cl)", "ωB97M-V": 7.79}, {"member": "Cu(acac)(CO) (X = acac, acetylacetonato)", "ωB97M-V": 16.3}, {"member": "Cu(nacnac)(CO) (X = nacnac, N,N'-dimethyl-2,4-pentanediiminato)", "ωB97M-V": 22.4}]}]}